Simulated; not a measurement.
{"material": "amorphous Al₃₅Si₃₅K₂₅Sr₅ oxide", "nominal_atomic_percent": {"Al": 14.58, "K": 10.42, "O": 58.33, "Si": 14.58, "Sr": 2.08}, "how_its_cells_were_made": "The learned potential PET-MAD-S 1.6 cooled 6 melts of about 97 atoms (starting temperature 3800 to 4400 K) at 83 to 97 K/ps, with its pressure corrected to DFT's, to 45% of their starting temperature, and then to 300 K in a few ps. VASP, in r²SCAN+rVV10 without spin, then relaxed each glass's atoms and volume at 0 K. Springs kept the hot anions from pairing. So fast a quench leaves more disorder than a real glass has, and the composition may really crystallise or unmix.", "cell": "Number 4 of 6. One cell's values scatter about the glass's.", "atoms_in_the_cell": {"Al": 14, "K": 10, "O": 56, "Si": 14, "Sr": 2}, "structure": {"method": "A learned potential's quench, last relaxed in r²SCAN+rVV10 by our DFT code.", "cubic_cell_side_angstrom": 11.21, "positions_angstrom": {"Al": [[1.36, 4.95, 10.16], [6.77, 0.53, 9.46], [7.61, 2.22, 7.59], [10.36, 7.08, 5.54], [0.28, 2.22, 11.0], [7.5, 7.53, 7.19], [4.85, 2.95, 9.16], [10.09, 6.29, 2.37], [10.43, 2.55, 6.98], [5.38, 9.3, 9.18], [2.98, 6.47, 7.47], [1.21, 4.8, 6.96], [7.88, 7.73, 4.24], [4.05, 3.73, 6.29]], "K": [[9.67, 10.27, 1.64], [8.95, 4.8, 9.95], [1.88, 10.08, 4.58], [4.58, 6.85, 4.03], [8.06, 4.52, 5.14], [1.2, 3.75, 4.05], [6.54, 3.7, 0.99], [10.96, 7.5, 8.54], [2.01, 1.28, 8.19], [3.09, 10.57, 0.25]], "O": [[8.3, 1.08, 3.74], [7.23, 5.99, 8.02], [10.97, 8.73, 5.24], [5.4, 9.09, 10.91], [8.43, 3.65, 2.61], [6.5, 2.24, 9.02], [6.67, 8.72, 8.17], [5.6, 4.54, 6.56], [7.2, 11.08, 11.02], [0.19, 5.83, 6.06], [1.82, 5.55, 8.51], [3.71, 8.82, 9.0], [8.98, 3.24, 7.69], [0.06, 7.52, 1.96], [3.73, 3.0, 4.7], [3.93, 0.79, 3.12], [10.62, 2.06, 2.83], [5.67, 10.51, 1.86], [5.98, 2.44, 3.5], [6.9, 7.14, 2.95], [2.78, 4.61, 11.2], [0.15, 9.04, 11.02], [9.41, 6.68, 4.05], [9.17, 7.4, 6.75], [1.79, 2.21, 0.74], [6.76, 7.71, 5.59], [8.63, 9.31, 4.07], [6.23, 6.35, 0.54], [4.63, 6.61, 7.92], [3.11, 10.38, 6.88], [0.56, 6.39, 10.79], [0.81, 3.18, 6.86], [8.81, 6.44, 1.2], [2.43, 7.97, 0.69], [5.39, 10.99, 8.79], [9.97, 10.02, 9.03], [4.18, 2.41, 10.7], [9.12, 10.29, 6.45], [9.98, 2.78, 0.51], [10.64, 0.91, 7.6], [3.89, 3.22, 2.03], [0.25, 0.47, 10.54], [1.36, 9.91, 8.85], [2.87, 5.13, 6.25], [8.12, 0.57, 8.27], [6.06, 0.04, 4.39], [10.53, 11.15, 4.35], [3.91, 2.78, 7.72], [10.82, 4.69, 2.27], [6.99, 1.92, 5.97], [7.58, 8.74, 1.04], [0.54, 3.48, 9.82], [2.13, 7.94, 7.16], [5.35, 4.62, 9.31], [4.3, 9.44, 3.97], [9.94, 2.42, 5.31]], "Si": [[9.86, 3.36, 2.03], [6.49, 9.85, 0.6], [0.88, 7.67, 0.56], [9.81, 9.82, 5.04], [3.12, 3.1, 0.53], [5.74, 5.42, 7.94], [6.89, 1.45, 4.44], [4.34, 2.37, 3.35], [2.6, 9.31, 7.92], [4.96, 10.7, 3.29], [9.51, 11.03, 7.83], [0.15, 10.22, 9.9], [7.34, 7.1, 1.38], [9.85, 1.42, 4.09]], "Sr": [[5.44, 9.88, 6.28], [4.19, 6.75, 10.74]]}}, "density": {"method": "The volume that VASP's r²SCAN+rVV10 gave after the learned potential's quench.", "known_error": "It was 4% from the measured density (root mean square) in 45 oxide glasses and dense films.", "g_per_cm3": 2.63}, "thermal_conductivity": {"method": "Calculated by the harmonic theory of Allen and Feldman, in r²SCAN+rVV10 without spin, by our plane-wave PAW DFT code. That relaxed the cell's atoms again at its volume, to 0.003 eV/Å, and found its force constants by perturbation theory, at 500 eV and Γ. They were interpolated to 4×4×4 wavevectors, with the long-ranged forces of the Born charges. A mode's diffusivity sums its couplings to the others by the heat flux, and we gave that sum's delta function a Gaussian's standard deviation of 1.3 meV, which is four spacings of the lower half of the modes. The modes have Bose–Einstein statistics, and the structure is frozen at every temperature. Anharmonicity, the long free paths of sound waves, any electrons' heat and a film's interfaces are left out.", "known_error": "It usually reads low, and it failed its check on films. For about 55 bulk oxide glasses at room temperature, it gave a median 0.8 of the measured value, and 0.65 to 1.1 for eight in ten. About a quarter of those were measured as diffusivities, which we multiplied by our own heat capacities. For 19 oxide and nitride films the median was 0.8 too, but that range was 0.5 to 1.6, and it predicted the changes between one laboratory's films no better than assuming none. In–Zn and In–Ga–Zn oxides read 0.45 to 0.75, and no oxide of Hf or Zr could be checked. Other temperatures are nearly unchecked, and the cold values can be much lower still, as Si₃N₄'s was at 100 K.", "at_300_k_w_per_m_k": 0.782, "along_x_y_and_z_at_300_k_w_per_m_k": [0.683, 0.843, 0.819], "by_temperature_w_per_m_k": {"100 K": 0.417, "150 K": 0.562, "200 K": 0.66, "250 K": 0.73, "300 K": 0.782, "400 K": 0.851, "500 K": 0.893, "600 K": 0.92}}, "dielectric_response": {"method": "Perturbation theory in r²SCAN+rVV10 by our DFT code, on a shifted 2×2×2 mesh, with the ions' part from the harmonic modes at Γ. One soft mode can dominate that part in a cell.", "known_error": "These weren't themselves checked against measurements. In 356 oxide cells both constants were a median 2% above those of a method in VASP, whose static constant erred by about 25% against measured oxides. That one was 1.6 to 1.8 times too high for five of nine films with much La or Zr, and only 0.4 to 0.6 of the four highest measured constants, those of Nb₂O₅, SrTa₂O₆, LaLuO₃ and a bismuth borate.", "electronic_dielectric_constant": 2.38, "static_dielectric_constant": 6.81, "mean_born_charges_e": {"Al": 2.53, "K": 1.19, "O": -1.69, "Si": 3.03, "Sr": 2.35}}, "run_times": ["r²SCAN+rVV10 relaxation, perturbation theory with a field and Allen–Feldman sums in our DFT code (96 atoms): 419 s on 16 vCPUs (AMD EPYC)."]}